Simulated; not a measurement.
{"formula": "Ca3Tl5", "space_group": "Cmcm", "property": "Bader charges", "method": {"name": "r²SCAN, with Bader's analysis of the density", "program": "our DFT code", "known_error": "In our tests on over 100 crystals, our DFT code's and VASP's mean charges of an element differed by 0.01 e in the median, and by about 0.3 e at most, in perchlorates, where our DFT code's match a calculation with all the electrons."}, "notes": ["Sites are numbered by element in the order of the structure's list, and are given only where an element's atoms differ by 0.05 e or more.", "A Bader charge is not an oxidation state: in a salt it's usually smaller, and in an alloy it also counts how the atoms share the space.", "Our own script averages the atoms' charges, and gives any maximum of the density on a bond between two like atoms of a non-metal or metalloid to those atoms.", "Electrons between the atoms, as in an electride, count as an atom's unless the density has a maximum there.", "The values leave out spin–orbit coupling."], "structure": {"cell": {"a": 10.277, "b": 8.344, "c": 10.657}, "sites": [["Ca", "4c", 0, 0.0805, 0.25], ["Ca", "8e", 0.2854, 0, 0], ["Tl", "4c", 0, 0.4739, 0.25], ["Tl", "8f", 0, 0.2046, 0.5342], ["Tl", "8g", 0.2142, 0.7612, 0.25]], "relaxed_in": "r²SCAN", "starting_structure": "a calculated one from the Materials Project"}, "values": {"mean_charges_e": {"Ca": 1.36, "Tl": -0.82}, "charges_of_unlike_sites_e": {"Tl1": -0.46, "Tl2": -0.95, "Tl3": -0.86}, "mean_basin_volumes_Å3": {"Ca": 15.7, "Tl": 36.3}}, "ground_state": {"method": "r²SCAN", "program": "our DFT code", "energy_above_hull_meV_per_atom": 1, "magnetic_order": "none"}, "run_times": {"this_property": ["Our DFT code, r²SCAN single point with Bader charges (16 atoms, 192 k-points): 15 s on 16 vCPUs (AMD EPYC)."]}}